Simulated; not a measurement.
{"formula": "AgZn2WO6", "space_group": "P2_1/c", "property": "effective masses", "method": {"name": "r²SCAN without spin–orbit coupling or phonons, as the bare bands' conductivity masses, averaged over each edge's carriers at 300 K", "program": "The DFT code and BoltzTraP2 26.3.1", "known_error": "We have no test on magnets or on bands as narrow as its holes', whose masses depend strongly on the functional, and whose real carriers often hop as small polarons."}, "notes": ["A carrier's mass is the harmonic mean over directions.", "The distance to the next band is the least at one k-point, among the states within 0.1 eV of the edge.", "The moments are held in their order, which a real crystal may have lost at 300 K. Another order, even of nearly the same energy, can halve or double a heavy mass.", "The remaining notes are on the crystal's structure and ground state.", "r²SCAN can choose the wrong magnetic order, or give one to a crystal that really has none."], "caution": "Some of these results are doubtful; see the notes after them.", "structure": {"cell": {"a": 5.199, "b": 5.17, "c": 9.697, "beta": 119.71}, "sites": [["Ag", "2a", 0, 0, 0], ["Zn", "4e", 0.2158, 0.0154, 0.7372], ["W", "2d", 0.5, 0, 0.5], ["O", "4e", 0.1715, 0.1302, 0.3004], ["O", "4e", 0.2318, 0.6579, 0.0542], ["O", "4e", 0.467, 0.1957, 0.1015]], "relaxed_in": "r²SCAN", "starting_structure": "a calculated one from the Materials Project"}, "values": {"electron_mass_mₑ": 1.5, "electron_masses_by_direction_mₑ": {"along a": 0.61, "along b": 3.1, "normal to the ab plane": 13}, "electron_density_of_states_mass_mₑ": 3.4, "effective_density_of_conduction_states_at_300_K_per_cm3": 1.6e+20, "distance_to_the_next_conduction_band_of_its_spin_eV": 0.0, "hole_mass_mₑ": 3.9, "hole_masses_by_direction_mₑ": {"along b": 1.8, "at 5° from a": 7.0, "at 5° from the normal to the ab plane": 15}, "hole_density_of_states_mass_mₑ": 5.8, "effective_density_of_valence_states_at_300_K_per_cm3": 3.5e+20, "distance_to_the_next_valence_band_of_its_spin_eV": 0.0}, "ground_state": {"method": "r²SCAN", "program": "dft", "energy_above_hull_meV_per_atom": 105, "magnetic_order": "antiferromagnetic"}, "notes_on_the_results": {"notes": ["Two bands of one spin meet at the valence top, to within 5 meV.", "The gap of these bands, 0.35 eV, is well under HSE06's, 1.52, so their edges may be other states than the real ones, or have other shapes.", "The magnetic cell is twice as large as the crystal's primitive cell. That folds the bands, so the next band can be the same one, brought from another wavevector.", "The remaining notes are on the crystal's structure and ground state.", "Another structure of this formula, one from the Materials Project in space group C2/m, lies 15 meV per atom below the crystal.", "Without a U, the gap in r²SCAN of a compound with moments on an open d shell can be several times too narrow."]}, "run_times": {"this_property": ["r²SCAN single point with band energies, 10 runs (40 atoms, 200 k-points, spin-polarised): from 2.4 min (bands at 39 k-points) to 8.0 min (bands at 232 k-points) on 16 vCPUs (Intel Xeon), summing to 50 min.", "BoltzTraP2, band interpolation and Boltzmann transport (40 atoms, 10 bands, 766 irreducible k-points): 24 s on 4 vCPUs (AMD EPYC).", "Together these used 13 vCPU-hours."]}}